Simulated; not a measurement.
{"formula": "Ag2PbMgCl6", "space_group": "R3", "property": "spin–orbit splittings at the band edges", "method": {"name": "r²SCAN with spin–orbit coupling", "program": "dft", "known_error": "In our tests on 11 semiconductors with no atom heavier than tellurium, r²SCAN's split-off energies were typically 5% under the measured ones (in Carrier and Wei, arXiv:cond-mat/0403409), while its gaps are usually too narrow, and its spin splittings have had only one test against measurement (Sakano et al., arXiv:1205.3005)."}, "notes": ["The bands, and so the gap, were made self-consistent with spin–orbit coupling, with no atom moved.", "Coordinates of k are in the reciprocal axes of the conventional cell.", "The remaining notes are on the crystal's structure and ground state.", "r²SCAN+rVV10 puts Cu's and Ag's filled d levels too high, so such a compound's gap is typically 1 to 2 eV too narrow, and can close.", "With spin–orbit coupling a gap in r²SCAN+rVV10 is usually too narrow, so it needn't be nearer the real one than the gap without."], "values": {"r²SCAN_gap_without_the_coupling_eV": 3.5, "r²SCAN_gap_with_the_coupling_eV": 2.96, "valence_top_at": "near k = (0, 0.47, 0.9)", "conduction_bottom_at": "near k = (0, 0, 0.62)", "valence_spin_splitting_meV": 4, "valence_spin_splitting_coefficient_α_eV_Å": 0.12, "conduction_spin_splitting_meV": 49}, "structure": {"cell": {"a": 6.81, "c": 18.288}, "sites": [["Ag", "3a", 0, 0, 0], ["Ag", "3a", 0, 0, 0.4833], ["Pb", "3a", 0, 0, 0.1943], ["Mg", "3a", 0, 0, 0.6866], ["Cl", "9b", 0.013, 0.7155, 0.6011], ["Cl", "9b", 0.0162, 0.3636, 0.4261]], "relaxed_in": "r²SCAN+rVV10", "starting_structure": "a calculated one from the Alexandria database"}, "ground_state": {"method": "r²SCAN+rVV10", "program": "dft", "energy_above_hull_meV_per_atom": 50, "magnetic_order": "none"}, "notes_on_the_results": {"notes": ["Without the coupling, neither edge is a threefold level that lies clear of the other bands, so no split-off energy is given.", "Spins at the valence edge: the band's two branches lie 3.8 meV apart. The edge lies 0.045 Å⁻¹ from the zone-boundary point k = (0, 0.5, 1), where time reversal makes them meet, and 1.2 meV higher than the band there. Near that point they part by 2αk, with a linear coefficient α of 0.12 eV Å roughly along [3 0 −1], 0.06 roughly along [2 −3 2], and next to nothing at right angles to both. The edge was found in a direction in which α is under 0.05 eV Å. The spins mix Rashba's pattern with Dresselhaus's. Their component along any one axis makes up at most 82% of their squared length, with each direction of k weighted by its splitting squared. The points that are equivalent to it, or nearly, have other axes, and over them all the share is 35%. Rashba's pattern makes up 38% of the spins' squared length, with the same weights.", "Spins at the conduction edge: the band's two branches lie 49 meV apart, with their spins along [0 0 1]. The edge is a valley away from the k-points at which time reversal makes them meet, so it has no linear coefficient. Of such points the band comes nearest to the edge at Γ, 43 meV higher, near which its branches part by 2αk, with α of 0.18 eV Å along [0 0 1] and 0.07 across it."]}, "run_times": {"this_property": ["r²SCAN single point, 2 runs (10 atoms): 7 s (50 k-points) and 27 s (196 k-points) on 4 vCPUs (Intel Xeon).", "r²SCAN single point with band energies, 3 runs (10 atoms, 50 k-points): from 8 s (bands at 7 k-points) to 22 s (bands at 42 k-points) on 4 vCPUs (Intel Xeon), summing to 42 s.", "r²SCAN+SOC single point with band energies (10 atoms, 50 k-points, with a search for the band edges over many further k-points): 19 s on 16 vCPUs (Intel Xeon).", "Together these used 10 vCPU-minutes."]}}